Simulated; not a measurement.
{"formula": "Sm2O2(CN2)", "space_group": "P-3m1", "property": "relaxed structure and formation energy", "method": {"name": "r²SCAN", "program": "our DFT code", "known_error": "On compounds of trivalent lanthanides with 4f in the core in our tests, it missed measured volumes by 1.5% and five formation enthalpies by 0.1 eV per atom on average. Its competing phases and elements may have used any of our builds. Put on one zero, their energies agreed within 0.13 meV per atom in nine of ten, but about one magnetic run in fifty ended in another state."}, "notes": ["A learned potential took the relaxation's first steps, and DFT finished it. No distortion of lower symmetry was looked for, except any that an order of spins or orbitals brings, so the crystal may be unstable against one.", "The hull is built from a list of measured and predicted phases of these elements, in the same method. Most of those were relaxed by a learned potential and then loosely by DFT, which in a few left the potential's cell as it was.", "Sm is calculated as trivalent, with its 4f electrons held in the core, so their moment and levels are left out. Its PAW file is pslibrary's, regenerated with an added f projector that was set by agreement with VASP.", "Holding 4f in the core leaves false steps in formation energy from one lanthanide to the next. In our tests against measurement, and relative to La₂O₃, the sesquioxides in plain r²SCAN are bound too weakly by 0.4 eV for each Pr, 0.25 for Nd and 0.1 for Sm, and too strongly by up to 0.1 for Tb to Er and 0.2 for Tm. Gd's and Lu's, with 4f in the valence, are 0.15 and 0.2 too weak on that scale. The steps are smaller in alloys. The energy above the hull mostly cancels these steps. A frozen 4f shell overstates the lanthanides' contraction. In our r²SCAN tests against measured cells, insulators' volumes were typically 2% too large with Pr or Nd and 1 to 2% too small with Dy to Tm, against 0.5% too large with Y, La or Lu. Sm's empty 4f level may really lie below the conduction band, and narrow the gap.", "The gap in r²SCAN is usually too narrow, unless a real 4f level lies inside it."], "caution": "Some of these results are doubtful; see the notes after them.", "values": {"formation_energy_eV_per_atom": -2.336, "energy_above_hull_meV_per_atom": 0, "band_gap_eV": 4.21, "gap_is_direct": true, "least_direct_gap_eV": 4.21, "density_g_per_cm3": 5.9, "volume_Å3_per_atom": 14.99, "magnetic_order_without_4f_moments": "none", "dimensions_of_bonding": 3, "is_polar": false, "nearest_neighbours_Å": {"C–N": 1.23, "Sm–O": 2.3}, "neighbours": {"Sm": "4 O (3 at 2.30 and 1 at 2.34 Å) and 3 N at 2.63 Å", "C": "2 N at 1.23 Å (180° apart)", "O": "4 Sm (3 at 2.30 and 1 at 2.34 Å)", "N": "1 C at 1.23 Å and 3 Sm at 2.63 Å"}, "shortest_distances_of_other_pairs_Å": {"Sm–Sm": 3.7}, "lowest_mixture_of_other_formulas": [{"formula": "Sm2O(CN2)2", "space_group": "C2/c", "share_of_atoms": 0.643, "formation_energy_eV_per_atom": -1.446, "structure_is_by_analogy": true}, {"formula": "Sm2O3", "space_group": "Ia-3", "share_of_atoms": 0.357, "formation_energy_eV_per_atom": -3.729, "structure_is_from": "the Materials Project"}], "energy_above_that_mixture_meV_per_atom": -74}, "structure": {"cell": {"a": 3.828, "c": 8.269}, "sites": [["Sm", "2d", "1/3", "2/3", 0.3207], ["C", "1a", 0, 0, 0], ["O", "2d", "1/3", "2/3", 0.6031], ["N", "2c", 0, 0, 0.1485]], "relaxed_in": "r²SCAN", "before_relaxation": {"source": "a calculated one from the Materials Project", "space_group": "P-3m1", "cell": {"a": 3.856, "c": 8.308}, "sites": [["Sm", "2d", "1/3", "2/3", 0.3209], ["C", "1a", 0, 0, 0], ["O", "2d", "1/3", "2/3", 0.6032], ["N", "2c", 0, 0, 0.1489]]}}, "notes_on_the_results": {"notes": ["Through its 4 O and 3 N, Sm shares edges with 9 Sm. That count leaves out C.", "The formation energy is relative to rhombohedral Sm, graphite, O₂ molecules and N₂ molecules.", "Another structure of this formula, one built by analogy with a form of Y₂CO₂N₂, in space group P6_3/mmc, lies 1 meV per atom above the crystal, which counts as a tie, and has nearly the same volume.", "The relaxed crystal is itself among the listed phases, one from the Materials Project, and the Materials Project or the COD lists a sample in its space group.", "No moments survive from a start with parallel spins.", "The band gap is direct, at Γ."]}, "run_times": {"relaxation_and_ground_state": ["Our DFT code, r²SCAN single point, 2 runs (7 atoms): 7 s (450 k-points) and 9 s (108 k-points, spin-polarised) on 4 vCPUs (AMD EPYC).", "Our DFT code, r²SCAN relaxation (7 atoms, 108 k-points, 5 steps): 8 s on 4 vCPUs (AMD EPYC).", "Our DFT code, r²SCAN single point with band energies, 2 runs (7 atoms, 108 k-points): 4 s (bands at 4 k-points) and 7 s (bands at 99 k-points) on 4 vCPUs (AMD EPYC).", "Together these used 2.3 vCPU-minutes."]}}